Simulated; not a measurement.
{"formula": "BeCdSn2As4", "space_group": "I-42m", "property": "lattice thermal conductivity", "of": {"temperature_K": 600}, "method": {"name": "the phonons' Boltzmann equation with three-phonon, four-phonon and isotope scattering, and wave-like tunnelling between branches, on forces from r²SCAN+rVV10", "program": "The DFT code, phono3py 4.13 and FourPhonon 1.3, with our own scripts for the force constants", "known_error": "In our test of r²SCAN near 300 K on 44 crystals that are bonded in three dimensions, it lay typically 13% above single crystals' measured values and 50% above polycrystals', and one in ten was off by a factor of 2."}, "notes": ["Be and Cd are ordered here on sites with like surroundings, over which a real sample may mix them at random. The conductivity is the ordered model's. Scattering by disorder is left out, so the disordered alloy's may be several times lower, above all where it mixes unlike masses.", "The conductivity is a mean over directions, for the perfect lattice as it is at 0 K, whether or not that survives to this temperature.", "The force constants were fitted to the forces in 140 randomly displaced supercells, with Born charges found by perturbation theory with r²SCAN.", "The strongest bonds set the cubic forces' share, which says little of a loosely held atom.", "The carriers' medians are weighted by the heat that each mode carries, and that of the free path needn't be the product of the other two. These medians follow whichever modes still carry the heat, so more scattering can raise them.", "Branches are counted from the lowest at each wavevector.", "The phonons' mesh has 1,210 wavevectors, and a listed mode's share of the heat is that of all its equivalent wavevectors together. The modes nearest Γ also stand for the longer waves that the mesh misses, so their shares, and those of the lowest frequencies, depend on the mesh. The four-phonon rates are sampled at random, so the lifetime and share of a mode that is scattered mostly that way can be far off.", "Tunnelling between branches is in the conductivity, and is left out of the shares of the heat and of the medians.", "The grains' walls are taken to scatter every phonon. The values by axis within one grain have the bulk crystal's tunnelling.", "Wavevectors q are in the reciprocal axes of the conventional cell.", "The values leave out spin–orbit coupling.", "The remaining notes are on the crystal's structure and ground state.", "With spin–orbit coupling a gap in r²SCAN+rVV10 is usually too narrow, so it needn't be nearer the real one than the gap without."], "caution": "The crystal's structure or ground state is in some doubt; see the notes after the results.", "structure": {"cell": {"a": 5.879, "c": 11.437}, "sites": [["Be", "2a", 0, 0, 0], ["Cd", "2b", 0, 0, 0.5], ["Sn", "4d", 0, 0.5, 0.25], ["As", "8i", 0.2242, 0.2242, 0.1113]], "relaxed_in": "r²SCAN+rVV10", "starting_structure": "a calculated one from the Alexandria database"}, "values": {"conductivity_W_per_m_K": 6.1, "conductivity_by_axis_W_per_m_K": {"a": 6.5, "b": 6.5, "c": 5.1}, "isotopically_pure_conductivity_W_per_m_K": 6.1, "conductivity_in_100_nm_grains_W_per_m_K": 3.1, "conductivity_by_axis_within_one_100_nm_grain_W_per_m_K": {"a": 3.5, "b": 3.5, "c": 2.2}, "frequency_below_which_heat_is_carried_in_100_nm_grains_cm-1": {"50%": 56, "90%": 113}, "percent_of_heat_by_the_lowest_three_branches_in_100_nm_grains": 54, "lattice_thermal_diffusivity_mm2_per_s": 3.7, "isochoric_heat_capacity_MJ_per_m3_K": 1.64, "heat_carriers": {"median_free_path_nm": 100, "median_speed_km_per_s": 2.1, "median_lifetime_ps": 38, "percent_of_heat_capacity_that_carries_half_the_heat": 0.62}, "frequency_below_which_heat_is_carried_cm-1": {"50%": 35, "90%": 88}, "percent_of_heat_by_frequency_cm-1": {"0 to 20": 15, "20 to 40": 39, "40 to 60": 21, "60 to 80": 12, "80 to 100": 7, "100 to 120": 2, "over 120": 5}, "percent_of_heat_by_branch": {"1": 28, "2": 22, "3": 24, "4": 3, "5": 6, "6": 5, "7 to 24": 12}, "modes_that_carry_the_most_heat": [{"branch": 3, "at": "q = (1/11, 0, 0)", "equivalent_wavevectors": 4, "frequency_cm-1": 22, "speed_km_per_s": 4.2, "lifetime_ps": 180, "percent_of_heat": 6.2}, {"branch": 1, "at": "q = (1/11, 0, 1/5)", "equivalent_wavevectors": 8, "frequency_cm-1": 16, "speed_km_per_s": 2.0, "lifetime_ps": 270, "percent_of_heat": 3.9}, {"branch": 3, "at": "q = (0, 0, 1/5)", "equivalent_wavevectors": 2, "frequency_cm-1": 23, "speed_km_per_s": 3.9, "lifetime_ps": 190, "percent_of_heat": 3.5}, {"branch": 1, "at": "q = (1/11, 0, 0)", "equivalent_wavevectors": 4, "frequency_cm-1": 14, "speed_km_per_s": 2.7, "lifetime_ps": 210, "percent_of_heat": 3.0}, {"branch": 3, "at": "q = (1/11, 0, 1/5)", "equivalent_wavevectors": 8, "frequency_cm-1": 35, "speed_km_per_s": 4.2, "lifetime_ps": 41, "percent_of_heat": 2.7}, {"branch": 2, "at": "q = (1/11, 0, 0)", "equivalent_wavevectors": 4, "frequency_cm-1": 15, "speed_km_per_s": 2.7, "lifetime_ps": 180, "percent_of_heat": 2.7}, {"branch": 2, "at": "q = (1/11, 0, 1/5)", "equivalent_wavevectors": 8, "frequency_cm-1": 22, "speed_km_per_s": 2.7, "lifetime_ps": 88, "percent_of_heat": 2.5}, {"branch": 3, "at": "q = (1/11, 1/11, 0)", "equivalent_wavevectors": 4, "frequency_cm-1": 33, "speed_km_per_s": 4.4, "lifetime_ps": 66, "percent_of_heat": 2.2}], "heat_capacity_weighted_anharmonic_linewidth_percent_of_frequency": 1.6, "cubic_forces_at_classical_thermal_displacements_percent_of_harmonic": 25, "four_phonon_percent_of_heat_carrying_phonons_scattering": 21, "tunnelling_percent_of_conductivity": 2}, "ground_state": {"method": "r²SCAN+rVV10", "program": "dft", "energy_above_hull_meV_per_atom": 10, "magnetic_order": "none"}, "notes_on_the_results": {"notes": ["The conductivity would be 33% higher without four-phonon scattering, and 1% lower in the relaxation-time approximation.", "Our own correction for the longest sound waves, which phono3py's mesh samples poorly, gives 14% of the conductivity.", "Tunnelling isn't calculated again for the mean values without four-phonon scattering, with one isotope of each element and in grains, but is held at 0.11 W/(m K).", "By the fitted force constants, the lowest optical mode at Γ is 58 cm⁻¹, moving the atoms mostly perpendicular to c, with 39% of its kinetic energy on Cd, 35% on As and 26% on Sn; and the lowest mode of the waves that double the cell, at q = (1/2, 1/2, 0), is 43 cm⁻¹, with 39% of its kinetic energy on As, 32% on Sn and 29% on Cd.", "A separate calculation of its harmonic spectrum, by frozen waves, found no imaginary mode at its own wavevectors.", "The remaining notes are on the crystal's structure and ground state.", "In r²SCAN+rVV10, a gap as narrow as this crystal's is often half the real one, or less."]}, "run_times": {"this_property": ["Drawing of randomly displaced supercells: 1 s on 4 vCPUs (AMD EPYC).", "r²SCAN+rVV10 single point, 144 runs: from 15 s (24 atoms, 32 k-points) to 83 s (32 atoms, 36 k-points) on 16 vCPUs, summing to 65 min.", "r²SCAN DFPT permittivity and Born charges with their ground state (8 atoms, 200 k-points, further k-points of its own for the field's response): 82 s on 16 vCPUs (AMD EPYC).", "phono3py and FourPhonon, phonon Boltzmann transport with three-phonon scattering and randomly sampled four-phonon processes, after a fit of force constants to given forces (8 atoms, 1,210 three-phonon q-points): 6.4 min on 16 vCPUs (AMD EPYC).", "Together these used 19 vCPU-hours."]}}